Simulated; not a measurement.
{"formula": "CuNpI6", "space_group": "C2/m", "property": "Bader charges", "method": {"name": "r²SCAN+U+rVV10 (U = 3 eV on Cu), with Bader's analysis of the density", "program": "our DFT code", "known_error": "In our tests on over 100 crystals, our DFT code's and VASP's mean charges of an element differed by 0.01 e in the median, and by about 0.3 e at most, in perchlorates, where our DFT code's match a calculation with all the electrons."}, "notes": ["Sites are numbered by element in the order of the structure's list, and are given only where an element's atoms differ by 0.05 e or more.", "A Bader charge is not an oxidation state: in a salt it's usually smaller, and in an alloy it also counts how the atoms share the space.", "Our own script averages the atoms' charges, and gives any maximum of the density on a bond between two like atoms of a non-metal or metalloid to those atoms.", "The values leave out spin–orbit coupling.", "The remaining notes are on the crystal's structure and ground state.", "A partly filled 5f shell has several states in r²SCAN, and a calculation can end in one that is up to 0.1 eV per atom above the lowest, with another gap and another ranking of the magnetic orders.", "The ground state's moments on neptunium are the spins alone, without the orbital moments that spin–orbit coupling brings. The real moments on neptunium, and their order, may be quite different, or they may vanish.", "r²SCAN puts the filled 5f levels of neptunium too high and the empty ones too low, so the real gap may be much wider than r²SCAN's, as it was by 1.5 to 2 eV in our tests of three dioxides.", "The ground state leaves out spin–orbit coupling, which may narrow its gap.", "r²SCAN+U+rVV10 can choose the wrong magnetic order, or give one to a crystal that really has none."], "caution": "Some of these results are doubtful; see the notes after them.", "structure": {"cell": {"a": 7.386, "b": 12.168, "c": 7.425, "beta": 112.71}, "sites": [["Cu", "2a", 0, 0, 0], ["Np", "2d", 0, 0.5, 0.5], ["I", "4i", 0.2667, 0, 0.7404], ["I", "8j", 0.217, 0.1623, 0.227]], "relaxed_in": "r²SCAN+U+rVV10 (U = 3 eV on Cu)", "starting_structure": "a guess, made by putting other elements into a known structure and scaling its cell"}, "values": {"mean_charges_e": null}, "ground_state": {"method": "r²SCAN+U+rVV10", "program": "our DFT code", "energy_above_hull_meV_per_atom": 71, "magnetic_order": "ferrimagnetic", "kind_of_order_is_decided_in_this_method": false}, "notes_on_the_results": {"notes": ["A run for this analysis departs from the ground state's: the energy differs by over 25 meV per atom. So one of the two isn't converged, or they are in different states. For that reason its figures, which follow, don't count as the crystal's values.", "Bader charges, in e, as each element's mean: Cu +0.55, Np +1.88 and I −0.41.", "Where an element's atoms differ, their charges by site are: I1 −0.45 and I2 −0.38.", "The atoms' regions have mean volumes, in Å³, of: Cu 14.3, Np 21.3 and I 45.3.", "The remaining notes are on the crystal's structure and ground state.", "The magnetic order is undecided, since the states that were compared may fill their orbitals differently."]}, "run_times": {"this_property": ["Our DFT code, r²SCAN+U+rVV10 single point with Bader charges (8 atoms, 288 k-points, spin-polarised): 2.4 min on 16 vCPUs (Intel Xeon)."]}}